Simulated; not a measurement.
{"formula": "C11H18N2Sn", "space_group": "P-1", "property": "effective masses", "method": {"name": "r²SCAN+rVV10 without spin–orbit coupling or phonons, as the bare bands' conductivity masses, averaged over each edge's carriers at 300 K", "program": "The DFT code and BoltzTraP2 26.3.1"}, "notes": ["A carrier's mass is the harmonic mean over directions.", "The distance to the next band is the least at one k-point, among the states within 0.1 eV of the edge.", "Values are capped at 50 mₑ. A heavier mass is only rough, and the interpolation's noise can make it far too light.", "Coordinates of k are in the reciprocal axes of the conventional cell.", "The remaining notes are on the crystal's structure and ground state.", "In a crystal of molecules, the gap in r²SCAN+rVV10 was typically 35 to 45% narrower than by G₀W₀ in our tests."], "values": {"electron_mass_mₑ": 5.1, "electron_masses_by_direction_mₑ": {"at 16° from [101]": 3.2, "at 24° from [011]": 5.2, "at 26° from the normal to the bc plane": 11}, "electron_density_of_states_mass_mₑ": 4.9, "effective_density_of_conduction_states_at_300_K_per_cm3": 2.7e+20, "conduction_bottom_at": "zone-boundary point k = (0.5, −0.5, 0.5)", "distance_to_the_next_conduction_band_eV": 0.02, "hole_mass_mₑ": 7.6, "hole_masses_by_direction_mₑ": {"at 2° from [1−1−1]": 2.8, "at 11° from [01−1]": 44, "at 24° from [111]": "over 50"}, "hole_density_of_states_mass_mₑ": 11, "effective_density_of_valence_states_at_300_K_per_cm3": 8.7e+20, "valence_top_at": "zone-boundary point k = (0.5, −0.5, 0.5)", "distance_to_the_next_valence_band_eV": 0.08}, "structure": {"cell": {"a": 7.431, "b": 8.918, "c": 8.959, "alpha": 105.14, "beta": 90.98, "gamma": 100.27}, "sites": [["N", "2i", 0.0928, 0.3871, 0.435], ["N", "2i", 0.2513, 0.29, 0.7057], ["H", "2i", 0.0341, 0.2441, 0.1349], ["H", "2i", 0.0463, 0.1373, 0.7816], ["H", "2i", 0.0796, 0.623, 0.0947], ["H", "2i", 0.0479, 0.1039, 0.5782], ["H", "2i", 0.1986, 0.735, 0.2729], ["H", "2i", 0.1779, 0.0329, -0.0146], ["H", "2i", 0.2388, 0.5417, 0.1859], ["H", "2i", 0.2165, 0.0424, 0.6801], ["H", "2i", 0.2469, 0.3589, 0.9485], ["H", "2i", 0.2674, 0.7835, 0.7721], ["H", "2i", 0.2843, 0.6853, 0.9189], ["H", "2i", 0.4246, 0.6547, 0.7591], ["H", "2i", 0.407, 0.9259, 0.1125], ["H", "2i", 0.4251, 0.2559, 0.8793], ["H", "2i", 0.4396, 0.4548, 0.8719], ["H", "2i", 0.4571, 0.4089, 0.6012], ["H", "2i", 0.4931, 0.0448, 0.3937], ["H", "2i", 0.4943, 0.2231, 0.6156], ["Sn", "2i", 0.0731, 0.4874, 0.6677], ["C", "2i", 0.1354, 0.6161, 0.2056], ["C", "2i", 0.1354, 0.2016, 0.1937], ["C", "2i", 0.1341, 0.1343, 0.6852], ["C", "2i", 0.1773, 0.2704, 0.3554], ["C", "2i", 0.216, 0.0808, 0.1085], ["C", "2i", 0.2891, 0.6737, 0.7948], ["C", "2i", 0.3135, 0.2099, 0.4242], ["C", "2i", 0.3428, 0.0194, 0.1793], ["C", "2i", 0.3461, 0.3429, 0.8602], ["C", "2i", 0.389, 0.2856, 0.5877], ["C", "2i", 0.3889, 0.0859, 0.3366]], "relaxed_in": "r²SCAN+rVV10", "starting_structure": "a measured one from the Crystallography Open Database"}, "ground_state": {"method": "r²SCAN+rVV10", "program": "dft", "energy_above_hull_meV_per_atom": 145, "magnetic_order": "none"}, "notes_on_the_results": {"notes": ["Holes, whose edge lies at the zone-boundary point k = (0.5, −0.5, 0.5): 2.81 mₑ at 2° from [1−1−1], 43.9 at 11° from [01−1] and 62 at 24° from [111], with a harmonic mean of 7.61. Their density-of-states mass, with all bands and valleys, is 10.6 mₑ. At the edge's own wavevector, the next band lies 0.34 eV lower. Among the states within 0.1 eV of the edge, that vertical distance falls to about 0.08 eV."], "on_the_method": {"known_error": "We have no test on crystals of molecules or on bands as narrow as its electrons' and holes', whose masses depend strongly on the functional, and whose real carriers often hop as small polarons."}}, "run_times": {"this_property": ["r²SCAN+rVV10 single point with band energies, 5 runs (64 atoms, 18 k-points): from 32 s (bands at 50 k-points) to 69 s (bands at 320 k-points) on 16 vCPUs (Intel Xeon), summing to 4.3 min.", "BoltzTraP2, band interpolation and Boltzmann transport (64 atoms, 5 bands, 399 irreducible k-points): 5 s on 4 vCPUs (AMD EPYC).", "Together these used 69 vCPU-minutes."]}}